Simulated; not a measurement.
{"subject": "A step of wet etching: the Si–O bond of Si(OSiH₃)₂(CH₃)–OSiH₃, attacked in water by water, helped by HF, with 3 further water molecules", "context": "The cluster is a free molecule that stands for one site of a low-k organosilicate, with no lattice to hold it. The etchant is met in dilute HF. Clusters and etchants are crossed systematically, so this needn't be a workable etch, and one step's rate isn't a film's etch rate.", "cluster_smiles": "C[Si:1](O[SiH3])(O[SiH3])[O:2][SiH3]", "etchant_smiles": "[OH2:3].F", "numbered_atoms": "1 is the centre, 2 leaves it, and 3 or an atom like it attacks. Protons on N, O, S and halogens are free to move, so the names are of the starting forms.", "total_charge": 0, "method": {"search": "A learned potential (OrbMol-v2), with a correction for the solvent that we fitted to DFT, searched at random for the complexes, intermediates and saddles, with protons passing directly or by way of the other molecules. It kept only paths on which the named etchant breaks the named bond, though a water may bind the centre too, and which leave the cluster's other bonds whole. So an attack by another of the molecules, on another bond or on a capping group may be faster. Most of that search ran on a quicker network that we taught to copy the potential, which then refined the lowest. All structures are closed shells, so no path by way of radicals, or of the solid's own electrons and holes, was searched.", "structures_and_vibrations": "B3LYP-D4 in PySCF, in a C-PCM continuum of water with SMD's radii (but at least 2 Å for metals), then converged the lowest candidates, followed each saddle downhill to both its ends by relaxations in short steps, and gave the vibrations, by differences of its forces. Its basis is def2-SVP on H to F, and def2-TZVP on heavier atoms without the main groups' f functions, with diffuse functions on N, chalcogens and halogens. Every structure, vibration and energy here is from DFT or beyond. ", "energies": "Final energies are single points by PySCF, in the def2-TZVPD basis with density fitting, in SMD's continuum of water at 25 °C, with SMD18's radii for Br and I and at least 2 Å for each metal. Elements past Kr have def2's scalar-relativistic core potentials, and there is no other relativity, no spin–orbit coupling and no counterpoise correction. The second continuum is C-PCM, with 1.2 times the van der Waals radii (1.32 Å for H, and at least 2.4 Å for metals) and no surface tensions. The values in a vacuum are on the same structures. There most ions with two or more negative charges don't bind their last electrons, which only the basis holds in. CCSD(T) is a composite estimate of its basis limit in a vacuum, with ωB97M-V's solvation energy added: Hartree–Fock in quadruple zeta, MP2's correlation extrapolated from triple and quadruple zeta (both by PySCF), and Psi4's DLPNO-CCSD(T) less its local MP2 in triple zeta, with its normal cut-offs, but for a tight one on pairs and looser ones on triples. The bases are jun-cc-pV(n+d)Z for H, B to F and Al to Cl, cc-pwCVnZ for the d block, and aug-cc-pwCVnZ less its highest diffuse shell for the heavier p block, with core potentials from Cu on. The d block's outer cores and the heavier p block's d shells are correlated, and other cores are frozen. On 14 small reactions of ours, the local approximation was 0.014 eV (0.6% of their mean size) from canonical CCSD(T) on average, and at most 0.04 eV (3%), and bound every complex a little too weakly.", "charges_and_bond_orders": "Charges, Wiberg's bond orders (both in intrinsic atomic orbitals) and frontier levels are ωB97M-V's in SMD. Atoms are numbered by their lines in that point's own structure, and angles are in degrees.", "free_energies": "A free energy adds to each method's energy the zero-point and thermal terms of a rigid rotor and harmonic oscillator, with Grimme's free-rotor entropy for soft modes, at 1 mol/L. Each state is the lowest arrangement that was found for it, with no symmetry number or entropy of conformers, so values are for one bond. Changes of conformer and of hydrogen bonds, the moves of protons away from an intermediate's centre or within the reactants' and products' complexes, and a metal's uptake of water are all taken to be fast.", "barriers_and_rates": "The barrier is the largest rise in free energy along the path, from the separate reactants, their complex, or any intermediate that is reached before that rise's top. B3LYP-D4, with estimated thermal terms, judges which minima off the path are so reached. But where such a minimum seemed deep enough to raise the barrier, and its way in lay within about 30 kJ/mol of that top, ωB97M-V at 25 °C settles it for all methods. Every method's barrier is along the path that is lowest by ωB97M-V, which needn't be its own lowest. Rates are Eyring's, with no tunnelling or recrossing. The continuum is that of pure water at 25 °C at every temperature, which is a rough stand-in for a hot or concentrated bath, and its own entropy is counted in the energy. Bringing molecules together costs a gas's entropy here, so a barrier from the separate reactants probably grows too fast with temperature, by roughly 15 kJ/mol in 100 K, and these rates give no reliable activation energy."}, "known_errors": "These calculations missed their check against measurements, in every method. On 31 measured rates of molecules in water, ωB97M-V's barriers are 13 kJ/mol (17%) off on average, which is over a hundredfold in rate. It orders 49 of 53 clearly different pairs of molecules' rates rightly, but its differences are about as far off as the measured ones are large. Against 19 etch rates of Si, Ge and their compounds, each taken as one site's barrier, it's 27 kJ/mol (30%) off, and orders only 16 of 21 clear pairs rightly, so it doesn't predict selectivities. Its 22 activation energies are 30 kJ/mol (51%) too low on average. No molecule tested an oxidation, fluoride's attack on Si, or any bond of Si or Ge but Si–O, and nothing tested HfO₂, ZrO₂, a low-k film or any III–V compound but AlN. For Si–O bonds, ωB97M-V's barriers are 13 kJ/mol (19%) too high on average for four methylsiloxanes with H₃O⁺ and OH⁻, but 30 (30%) too low against six etch rates of silica. Water's own path also runs in such a bath, so a barrier above water's doesn't mean that this etchant slows the step. In our own tests, three new searches in place of the one, with an earlier and less thorough way of following them up, moved 102 barriers by 4 kJ/mol (6%) on average, 13 of them by over 10, and by at most 26. Converging and vibrating the structures again in a triple-zeta basis on every atom moved 21 smaller cases' barriers by 1.2 kJ/mol (1.4%) on average, and by at most 4. The forces leave out the grid's response. Adding it, on a finer grid, moved 34 structures' free energies by 0.3 kJ/mol on average (0.4% of a typical barrier), and by at most 3.", "separate_reactants": {"about": "The zero of every level is the cluster alone at 1 mol/L, and the etchant together with its waters at 1 mol/L, each in the continuum.", "cluster": {"centre": "Si2", "centre's_charge": 1.84, "centre's_neighbours": [{"atoms": "Si2–O7", "group": "O(Si), which leaves", "length_ang": 1.637, "bond_order": 0.72, "charge": -1.01, "hydrogen_bonds_accepted": 0}, {"atoms": "Si2–C1", "group": "CH₃", "length_ang": 1.834, "bond_order": 0.82, "charge": -0.93, "angle_from_the_leaving_atom": 111}, {"atoms": "Si2–O3", "group": "O(Si)", "length_ang": 1.637, "bond_order": 0.72, "charge": -1.01, "hydrogen_bonds_accepted": 0, "angle_from_the_leaving_atom": 108}, {"atoms": "Si2–O5", "group": "O(Si)", "length_ang": 1.637, "bond_order": 0.72, "charge": -1.01, "hydrogen_bonds_accepted": 0, "angle_from_the_leaving_atom": 108}], "highest_filled_eV": -10.901, "lowest_empty_eV": 0.839}, "etchant_with_its_waters": {"molecules": "HF + 4 H₂O", "highest_filled_eV": -11.544, "imaginary_modes_counted_as_real_per_cm": ["13i"]}}, "mechanism": "direct: no adduct of the new group was found to lie on the path", "lowest_path_found": [{"point": "the reactants' complex", "molecules": "Si₄CH₁₂O₃ + HF + 4 H₂O", "free_energy_at_25_C_kJ_per_mol": {"ωB97M-V": 33.5, "PBE0-D3(BJ)": 30.8, "r²SCAN-D4": 30.6, "LC-ωPBE-D3(BJ)": 33.6, "ωB97M-V in C-PCM": 39.4}, "energy_without_thermal_terms_by_ωB97M-V_kJ_per_mol": -30.4, "centre": "Si2", "centre's_charge": 1.83, "centre's_neighbours": [{"atoms": "Si2–O7", "group": "O(Si), which leaves", "length_ang": 1.628, "bond_order": 0.74, "charge": -1.0, "hydrogen_bonds_accepted": 0}, {"atoms": "Si2–C1", "group": "CH₃", "length_ang": 1.831, "bond_order": 0.83, "charge": -0.93, "angle_from_the_leaving_atom": 113}, {"atoms": "Si2–O3", "group": "O(Si)", "length_ang": 1.652, "bond_order": 0.69, "charge": -1.0, "hydrogen_bonds_accepted": 1, "angle_from_the_leaving_atom": 106}, {"atoms": "Si2–O5", "group": "O(Si)", "length_ang": 1.643, "bond_order": 0.72, "charge": -1.0, "hydrogen_bonds_accepted": 1, "angle_from_the_leaving_atom": 109}], "imaginary_modes_counted_as_real_per_cm": ["22i"]}, {"point": "saddle 1", "what": "Between the two ends of its descents, Si2–O9 forms, Si2–O7 breaks, H26 moves from O9 to F10, H30 moves from O11 to O7, H31 moves from F10 to O12, H32 moves from O12 to O13 and H34 moves from O13 to O11.", "unstable_mode_per_cm": "457i", "that_mode_mostly_changes": ["O7–H30", "O11–H30"], "free_energy_at_25_C_kJ_per_mol": {"ωB97M-V": 105.0, "PBE0-D3(BJ)": 103.3, "r²SCAN-D4": 93.8, "LC-ωPBE-D3(BJ)": 100.6, "ωB97M-V in C-PCM": 114.5}, "energy_without_thermal_terms_by_ωB97M-V_kJ_per_mol": 40.4, "centre": "Si2", "centre's_charge": 1.76, "centre's_neighbours": [{"atoms": "Si2–O7", "group": "O(Si), which leaves", "length_ang": 1.871, "bond_order": 0.43, "charge": -0.92, "hydrogen_bonds_accepted": 1}, {"atoms": "Si2–C1", "group": "CH₃", "length_ang": 1.86, "bond_order": 0.81, "charge": -0.91, "angle_from_the_leaving_atom": 91}, {"atoms": "Si2–O3", "group": "O(Si)", "length_ang": 1.659, "bond_order": 0.71, "charge": -1.01, "hydrogen_bonds_accepted": 0, "angle_from_the_leaving_atom": 91}, {"atoms": "Si2–O5", "group": "O(Si)", "length_ang": 1.659, "bond_order": 0.68, "charge": -1.0, "hydrogen_bonds_accepted": 0, "angle_from_the_leaving_atom": 88}, {"atoms": "Si2–O9", "group": "OH₂", "length_ang": 1.899, "bond_order": 0.42, "charge": -0.75, "hydrogen_bonds_accepted": 0, "angle_from_the_leaving_atom": 177}], "other_changing_bonds": [{"atoms": "O7–H30", "length_ang": 1.258, "bond_order": 0.37}, {"atoms": "O9–H26", "length_ang": 1.125, "bond_order": 0.51}, {"atoms": "F10–H26", "length_ang": 1.236, "bond_order": 0.32}, {"atoms": "O11–H30", "length_ang": 1.163, "bond_order": 0.47}, {"atoms": "O11–H34", "length_ang": 1.029, "bond_order": 0.65}, {"atoms": "O13–H34", "length_ang": 1.534, "bond_order": 0.19}]}, {"point": "the products' complex", "molecules": "Si₃CH₁₀O₃ + SiH₄O + H₃O⁺ + F⁻ + 2 H₂O", "free_energy_at_25_C_kJ_per_mol": {"ωB97M-V": 41.7, "PBE0-D3(BJ)": 34.4, "r²SCAN-D4": 31.8, "LC-ωPBE-D3(BJ)": 38.5, "ωB97M-V in C-PCM": 48.0}, "energy_without_thermal_terms_by_ωB97M-V_kJ_per_mol": -22.4, "centre": "Si2", "centre's_charge": 1.83, "centre's_neighbours": [{"atoms": "Si2–O7", "group": "OH(Si), which leaves", "length_ang": 3.681, "bond_order": 0, "charge": -0.9, "hydrogen_bonds_accepted": 1}, {"atoms": "Si2–C1", "group": "CH₃", "length_ang": 1.835, "bond_order": 0.82, "charge": -0.93}, {"atoms": "Si2–O3", "group": "O(Si)", "length_ang": 1.659, "bond_order": 0.68, "charge": -1.0, "hydrogen_bonds_accepted": 1}, {"atoms": "Si2–O5", "group": "O(Si)", "length_ang": 1.634, "bond_order": 0.73, "charge": -1.01, "hydrogen_bonds_accepted": 0}, {"atoms": "Si2–O13", "group": "OH", "length_ang": 1.637, "bond_order": 0.77, "charge": -0.89, "hydrogen_bonds_accepted": 1}]}], "barrier": {"at_25_C_kJ_per_mol": {"ωB97M-V": 105.0, "PBE0-D3(BJ)": 103.3, "r²SCAN-D4": 93.8, "LC-ωPBE-D3(BJ)": 100.6, "ωB97M-V in C-PCM": 114.5}, "range_over_the_methods_kJ_per_mol": 20.7, "that_range_as_percent_of_ωB97M-V's_barrier": 20, "by_ωB97M-V_it_runs": "from the separate reactants to saddle 1", "its_parts_by_ωB97M-V_kJ_per_mol": {"energy_in_a_vacuum": 66.8, "the_continuum": -26.4, "zero_point_energy": 0.9, "thermal_enthalpy": -5.0, "minus_T_times_entropy": 68.7}, "the_same_rise_by_the_structures'_B3LYP-D4_kJ_per_mol": 109.2}, "rates": [{"celsius": 25, "barrier_by_ωB97M-V_kJ_per_mol": 105.0, "log10_of_the_rate_per_second_with_1_mol_per_L_of_etchant": {"ωB97M-V": -5.6, "PBE0-D3(BJ)": -5.3, "r²SCAN-D4": -3.6, "LC-ωPBE-D3(BJ)": -4.8, "ωB97M-V in C-PCM": -7.3}, "log10_of_the_dilute_rate_constant_from_the_separate_reactants_by_ωB97M-V_L_per_mol_s": -5.6}, {"celsius": 80, "barrier_by_ωB97M-V_kJ_per_mol": 117.4, "log10_of_the_rate_per_second_with_1_mol_per_L_of_etchant": {"ωB97M-V": -4.5, "PBE0-D3(BJ)": -4.2, "r²SCAN-D4": -2.8, "LC-ωPBE-D3(BJ)": -3.8, "ωB97M-V in C-PCM": -5.9}}], "another_path": {"mechanism": "associative: the centre takes a new group, and the bond breaks afterwards", "points": ["the reactants' complex", {"point": "saddle 2", "what": "Between the two ends of its descents, Si2–O9 forms.", "unstable_mode_per_cm": "94i", "that_mode_mostly_changes": ["Si2–O9"], "free_energy_at_25_C_kJ_per_mol": {"ωB97M-V": 84.1, "PBE0-D3(BJ)": 95.1, "r²SCAN-D4": 89.1, "LC-ωPBE-D3(BJ)": 90.1, "ωB97M-V in C-PCM": 89.0}, "energy_without_thermal_terms_by_ωB97M-V_kJ_per_mol": 19.7, "note": "By ωB97M-V, with the thermal terms, it lies under a neighbouring minimum, and so is no barrier from that side.", "centre": "Si2", "centre's_charge": 1.77, "centre's_neighbours": [{"atoms": "Si2–O7", "group": "O(Si), which leaves", "length_ang": 1.638, "bond_order": 0.72, "charge": -1.0, "hydrogen_bonds_accepted": 0}, {"atoms": "Si2–C1", "group": "CH₃", "length_ang": 1.852, "bond_order": 0.82, "charge": -0.91, "angle_from_the_leaving_atom": 120}, {"atoms": "Si2–O3", "group": "O(Si)", "length_ang": 1.643, "bond_order": 0.72, "charge": -1.0, "hydrogen_bonds_accepted": 0, "angle_from_the_leaving_atom": 115}, {"atoms": "Si2–O5", "group": "O(Si)", "length_ang": 1.761, "bond_order": 0.54, "charge": -0.97, "hydrogen_bonds_accepted": 1, "angle_from_the_leaving_atom": 96}, {"atoms": "Si2–O9", "group": "OH₂", "length_ang": 2.235, "bond_order": 0.23, "charge": -0.75, "hydrogen_bonds_accepted": 0, "angle_from_the_leaving_atom": 82}]}, {"point": "intermediate 1", "what": "an adduct", "molecules": "Si₄CH₁₄O₄ + HF + 3 H₂O", "free_energy_at_25_C_kJ_per_mol": {"ωB97M-V": 84.9, "PBE0-D3(BJ)": 94.6, "r²SCAN-D4": 87.6, "LC-ωPBE-D3(BJ)": 89.3, "ωB97M-V in C-PCM": 89.3}, "energy_without_thermal_terms_by_ωB97M-V_kJ_per_mol": 17.3, "centre": "Si2", "centre's_charge": 1.76, "centre's_neighbours": [{"atoms": "Si2–O7", "group": "O(Si), which leaves", "length_ang": 1.648, "bond_order": 0.71, "charge": -1.0, "hydrogen_bonds_accepted": 0}, {"atoms": "Si2–C1", "group": "CH₃", "length_ang": 1.858, "bond_order": 0.81, "charge": -0.92, "angle_from_the_leaving_atom": 120}, {"atoms": "Si2–O3", "group": "O(Si)", "length_ang": 1.653, "bond_order": 0.71, "charge": -1.0, "hydrogen_bonds_accepted": 0, "angle_from_the_leaving_atom": 117}, {"atoms": "Si2–O5", "group": "O(Si)", "length_ang": 1.798, "bond_order": 0.5, "charge": -0.96, "hydrogen_bonds_accepted": 1, "angle_from_the_leaving_atom": 93}, {"atoms": "Si2–O9", "group": "OH₂", "length_ang": 2.044, "bond_order": 0.32, "charge": -0.72, "hydrogen_bonds_accepted": 0, "angle_from_the_leaving_atom": 85}]}, {"point": "saddle 3", "what": "Between the two ends of its descents, Si2–O7 breaks, H28 moves from F10 to O7, H30 moves from O9 to O11, H32 moves from O11 to O13 and H33 moves from O13 to F10.", "unstable_mode_per_cm": "398i", "that_mode_mostly_changes": ["O9–H30", "O11–H30"], "free_energy_at_25_C_kJ_per_mol": {"ωB97M-V": 106.6, "PBE0-D3(BJ)": 105.2, "r²SCAN-D4": 94.2, "LC-ωPBE-D3(BJ)": 103.6, "ωB97M-V in C-PCM": 112.7}, "energy_without_thermal_terms_by_ωB97M-V_kJ_per_mol": 46.2, "centre": "Si2", "centre's_charge": 1.78, "centre's_neighbours": [{"atoms": "Si2–O7", "group": "OH(Si), which leaves", "length_ang": 1.945, "bond_order": 0.37, "charge": -0.89, "hydrogen_bonds_accepted": 0}, {"atoms": "Si2–C1", "group": "CH₃", "length_ang": 1.866, "bond_order": 0.79, "charge": -0.92, "angle_from_the_leaving_atom": 91}, {"atoms": "Si2–O3", "group": "O(Si)", "length_ang": 1.672, "bond_order": 0.67, "charge": -1.0, "hydrogen_bonds_accepted": 0, "angle_from_the_leaving_atom": 83}, {"atoms": "Si2–O5", "group": "O(Si)", "length_ang": 1.732, "bond_order": 0.58, "charge": -1.02, "hydrogen_bonds_accepted": 0, "angle_from_the_leaving_atom": 172}, {"atoms": "Si2–O9", "group": "OH", "length_ang": 1.708, "bond_order": 0.63, "charge": -0.79, "hydrogen_bonds_accepted": 1, "angle_from_the_leaving_atom": 84}], "other_changing_bonds": [{"atoms": "O7–H28", "length_ang": 1.132, "bond_order": 0.49}, {"atoms": "O9–H30", "length_ang": 1.249, "bond_order": 0.37}, {"atoms": "F10–H28", "length_ang": 1.223, "bond_order": 0.33}, {"atoms": "F10–H33", "length_ang": 1.588, "bond_order": 0.13}, {"atoms": "O11–H30", "length_ang": 1.165, "bond_order": 0.46}, {"atoms": "O11–H32", "length_ang": 1.028, "bond_order": 0.65}, {"atoms": "O13–H32", "length_ang": 1.537, "bond_order": 0.19}]}, "the products' complex"], "barrier_at_25_C_kJ_per_mol": {"ωB97M-V": 106.6, "PBE0-D3(BJ)": 105.2, "r²SCAN-D4": 94.2, "LC-ωPBE-D3(BJ)": 103.6, "ωB97M-V in C-PCM": 112.7}}, "net_reaction": {"about": "That bond's reaction with the neutral reagent, between separate molecules in the continuum with no explicit water, each at 1 mol/L but for water, which is pure. Against eight measured equilibria, ωB97M-V's net reactions are 28 kJ/mol (109%) too favourable for the four in which HF replaces a borate's OH, and 6 (47%) off on average for the rest.", "smiles": "C[Si](O[SiH3])(O[SiH3])O[SiH3] + O >> C[Si](O)(O[SiH3])O[SiH3] + O[SiH3]", "free_energy_at_25_C_kJ_per_mol": {"ωB97M-V": 5.2, "PBE0-D3(BJ)": 6.6, "r²SCAN-D4": 4.5, "LC-ωPBE-D3(BJ)": 8.6, "CCSD(T)": 7.1, "ωB97M-V in C-PCM": 5.9}, "energy_without_thermal_terms_by_ωB97M-V_kJ_per_mol": 21.3}, "other_saddles_or_held_points": {"about": "These are the structures' own B3LYP-D4 energies, with no thermal terms, above the reactants' complex. None is on the paths above.", "list": [{"between": ["the products' complex", "an adduct"], "is_a_saddle": true, "energy_kJ_per_mol": 84.0, "changing_bonds_ang": ["Si–O 2.01", "F–H 1.38", "O–H 1.14", "O–H 1.29", "O–H 1.05"]}]}, "starts_in_the_search": 8956, "series": ["Si(OSiH₃)₂R–OSiH₃, in which what changes is the group R on the centre", "Si–OSiH₃, with OSiH₃ or CH₃ on the centre, in which what changes is the number of CH₃ groups on the centre", "Si(OSiH₃)₂(CH₃)–OSiH₃ with each etchant"], "structures_ang": {"the separate cluster": ["C -0.436 2.514 -1.015", "Si -0.142 0.832 -0.345", "O -1.552 0.116 0.077", "Si -2.288 -0.923 1.121", "O 0.814 0.897 0.982", "Si 1.932 0.108 1.898", "O 0.594 -0.116 -1.459", "Si 0.783 -1.652 -2.021", "H 0.515 2.979 -1.320", "H -0.908 3.155 -0.255", "H -1.099 2.469 -1.893", "H -1.984 -0.538 2.520", "H -1.806 -2.304 0.877", "H -3.748 -0.852 0.884", "H 2.375 1.025 2.972", "H 1.325 -1.108 2.493", "H 3.090 -0.284 1.059", "H -0.543 -2.267 -2.273", "H 1.557 -1.586 -3.281", "H 1.519 -2.465 -1.022"], "the reactants' complex": ["C -1.523 -1.452 0.417", "Si 0.146 -1.208 -0.295", "O 1.236 -0.813 0.883", "Si 2.709 -1.409 1.383", "O 0.125 0.031 -1.374", "Si 1.198 0.846 -2.345", "O 0.726 -2.543 -1.022", "Si 1.198 -3.382 -2.357", "O -0.055 3.403 0.462", "F -1.760 1.108 3.236", "O -3.611 1.464 1.251", "O -1.976 2.032 -0.896", "O 0.389 1.498 2.272", "H -2.260 -1.640 -0.379", "H -1.836 -0.562 0.981", "H -1.520 -2.315 1.102", "H 3.667 -1.380 0.254", "H 3.174 -0.529 2.476", "H 2.548 -2.798 1.869", "H 2.158 -0.120 -2.932", "H 0.417 1.512 -3.409", "H 1.929 1.851 -1.539", "H 0.665 -4.760 -2.257", "H 2.678 -3.417 -2.410", "H 0.670 -2.722 -3.576", "H -0.750 2.967 -0.098", "H 0.693 3.562 -0.134", "H -0.815 1.265 2.811", "H -4.158 2.230 1.482", "H -2.993 1.355 2.006", "H -1.474 1.218 -1.082", "H -2.586 1.798 -0.154", "H 0.284 2.210 1.575", "H 0.705 0.698 1.799"], "saddle 1": ["C 1.590 0.902 0.210", "Si 0.078 -0.028 0.765", "O -0.564 -1.285 -0.105", "Si -2.014 -1.670 -0.778", "O -0.705 0.371 2.173", "Si -0.518 0.433 3.803", "O -1.042 1.183 -0.118", "Si -2.100 2.228 0.630", "O 1.148 -1.274 1.717", "F 2.806 -2.329 0.409", "O -0.555 1.485 -2.471", "O 2.914 -1.489 -2.061", "O 0.772 -0.517 -3.367", "H 1.533 1.925 0.618", "H 1.600 0.995 -0.885", "H 2.538 0.452 0.532", "H -2.200 -1.007 -2.091", "H -2.033 -3.138 -0.978", "H -3.130 -1.284 0.121", "H -1.647 1.220 4.349", "H 0.763 1.091 4.158", "H -0.543 -0.932 4.385", "H -3.209 1.509 1.294", "H -1.408 3.108 1.600", "H -2.658 3.067 -0.461", "H 1.945 -1.780 1.104", "H 0.640 -1.994 2.126", "H -1.388 1.506 -2.971", "H 3.621 -0.826 -2.077", "H -0.805 1.342 -1.344", "H 2.862 -1.789 -1.113", "H 1.531 -0.867 -2.824", "H 0.199 -1.280 -3.535", "H -0.024 0.673 -2.813"], "the products' complex": ["C -1.837 -0.027 2.521", "Si -1.023 0.609 1.004", "O 0.623 0.690 1.188", "Si 1.710 1.839 1.707", "O -1.518 2.130 0.668", "Si -1.920 3.279 -0.440", "O 0.316 -0.209 -2.325", "Si 1.502 0.947 -2.316", "O 0.719 -3.492 -0.697", "F 0.867 -2.620 -2.887", "O 2.014 -1.763 0.796", "O -1.781 -3.083 -0.024", "O -1.330 -0.398 -0.250", "H -1.459 -1.030 2.771", "H -1.637 0.642 3.373", "H -2.928 -0.091 2.381", "H 1.751 2.964 0.747", "H 3.031 1.179 1.781", "H 1.306 2.336 3.044", "H -0.825 4.273 -0.531", "H -2.137 2.653 -1.766", "H -3.163 3.949 0.009", "H 2.629 0.562 -1.430", "H 2.026 1.178 -3.685", "H 0.867 2.181 -1.803", "H 0.790 -3.101 -1.750", "H 1.226 -2.841 -0.115", "H 0.546 -1.154 -2.596", "H 1.505 -0.931 0.894", "H 2.836 -1.500 0.352", "H -1.983 -3.317 0.895", "H -0.248 -3.415 -0.413", "H -0.751 -0.341 -1.062", "H -1.727 -2.097 -0.039"], "saddle 2": ["C -2.459 -0.646 -0.012", "Si -0.736 0.018 0.121", "O -0.321 0.998 1.373", "Si -0.429 2.581 1.803", "O -0.829 1.295 -1.087", "Si -2.008 1.922 -2.072", "O 0.504 -0.789 -0.582", "Si 1.234 -1.259 -1.969", "O -0.415 -1.513 1.717", "F 1.480 2.083 -1.452", "O -0.587 -3.943 0.428", "O 2.158 -0.877 2.412", "O 3.026 1.184 0.769", "H -3.180 0.155 0.223", "H -2.650 -0.970 -1.048", "H -2.660 -1.491 0.657", "H -1.792 3.100 1.527", "H 0.559 3.403 1.067", "H -0.153 2.667 3.256", "H -2.501 0.889 -3.014", "H -1.387 3.034 -2.826", "H -3.141 2.428 -1.263", "H 0.647 -0.569 -3.144", "H 2.681 -0.958 -1.884", "H 1.051 -2.724 -2.127", "H -0.426 -2.410 1.307", "H 0.519 -1.363 2.009", "H 0.536 1.800 -1.331", "H 0.042 -4.011 -0.309", "H -0.428 -4.739 0.959", "H 2.789 -1.601 2.286", "H 2.455 -0.170 1.789", "H 3.916 1.016 0.425", "H 2.507 1.464 -0.009"], "intermediate 1": ["C -2.453 -0.647 0.009", "Si -0.704 -0.047 0.181", "O -0.274 0.994 1.391", "Si -0.447 2.582 1.774", "O -0.808 1.271 -1.038", "Si -1.968 1.862 -2.058", "O 0.514 -0.819 -0.617", "Si 1.201 -1.191 -2.053", "O -0.394 -1.447 1.637", "F 1.478 2.076 -1.371", "O -0.572 -3.895 0.491", "O 2.116 -0.895 2.433", "O 3.051 1.118 0.782", "H -3.151 0.162 0.282", "H -2.657 -0.920 -1.039", "H -2.682 -1.517 0.638", "H -1.820 3.051 1.460", "H 0.530 3.423 1.045", "H -0.207 2.715 3.231", "H -2.415 0.820 -3.014", "H -1.356 2.987 -2.804", "H -3.140 2.350 -1.293", "H 0.585 -0.430 -3.168", "H 2.651 -0.896 -1.993", "H 1.015 -2.643 -2.305", "H -0.425 -2.367 1.264", "H 0.534 -1.319 1.980", "H 0.526 1.780 -1.254", "H 0.065 -3.989 -0.234", "H -0.400 -4.655 1.069", "H 2.734 -1.635 2.338", "H 2.448 -0.201 1.812", "H 3.915 0.901 0.400", "H 2.512 1.421 0.024"], "saddle 3": ["C -1.196 -1.859 -1.025", "Si 0.060 -0.743 -0.213", "O 0.929 -1.237 1.128", "Si 2.457 -1.821 1.314", "O 1.365 -1.079 -1.301", "Si 1.767 -1.792 -2.703", "O -1.243 -0.193 1.121", "Si -0.985 -0.264 2.766", "O 0.102 0.920 -0.603", "F -3.350 0.543 0.369", "O -0.453 2.923 0.619", "O 1.707 1.804 -2.547", "O -2.998 3.044 0.889", "H -0.786 -2.883 -1.061", "H -2.173 -1.897 -0.527", "H -1.350 -1.542 -2.070", "H 3.479 -0.825 0.909", "H 2.619 -2.106 2.761", "H 2.664 -3.078 0.555", "H 0.896 -1.346 -3.824", "H 3.173 -1.446 -3.037", "H 1.664 -3.274 -2.612", "H -0.854 -1.652 3.262", "H -2.206 0.330 3.371", "H 0.179 0.550 3.180", "H 0.727 1.193 -1.331", "H 2.645 1.648 -2.356", "H -2.258 0.148 0.752", "H -0.015 2.929 1.487", "H -0.212 1.924 0.071", "H 1.631 2.768 -2.632", "H -1.465 3.000 0.782", "H -3.235 2.089 0.711", "H -3.287 3.222 1.797"]}, "run_times": ["search by a learned potential (OrbMol-v2) plus a model of solvation (34 atoms): 755 s on 32 vCPUs (AMD EPYC).", "convergence of saddles, with the descents to their ends, by B3LYP-D4 in C-PCM water, in PySCF, 5 runs (34 atoms): 386 to 1,841 s each on 16 vCPUs (AMD EPYC).", "relaxation of the lowest candidates by B3LYP-D4 in C-PCM water, in PySCF, 3 runs (34 atoms): 573 to 709 s each on 16 vCPUs (AMD EPYC).", "vibrations by B3LYP-D4 in C-PCM water, in PySCF, 6 runs (34 atoms): 872 to 1,307 s each on 32 vCPUs (AMD EPYC, Intel Xeon).", "search by a learned potential (OrbMol-v2) plus a model of solvation, 3 runs (14 to 20 atoms): 240 to 386 s each on 16 vCPUs (AMD EPYC).", "relaxation of the lowest candidates by B3LYP-D4 in C-PCM water, in PySCF, 2 runs (17 to 20 atoms): 146 to 205 s each on 8 vCPUs (AMD EPYC).", "vibrations by B3LYP-D4 in C-PCM water, in PySCF, 2 runs (17 to 20 atoms): 178 to 328 s each on 16 vCPUs (AMD EPYC).", "relaxation of the lowest candidates by B3LYP-D4 in C-PCM water, in PySCF, 3 runs (3 to 14 atoms): 17 to 144 s each on 4 vCPUs (AMD EPYC).", "vibrations by B3LYP-D4 in C-PCM water, in PySCF, 3 runs (3 to 14 atoms): 7 to 233 s each on 4 vCPUs (AMD EPYC).", "search by a learned potential (OrbMol-v2) plus a model of solvation, 2 runs (3 to 6 atoms): 10 to 18 s each on 4 vCPUs (AMD EPYC).", "def2-TZVPD single points in PySCF, in four functionals in SMD water, and in ωB97M-V also in C-PCM and a vacuum, 6 runs (34 atoms): 697 to 981 s each on 8 vCPUs (AMD EPYC, Intel Xeon).", "def2-TZVPD single points in PySCF, in four functionals in SMD water, and in ωB97M-V also in C-PCM and a vacuum, 5 runs (3 to 20 atoms): 18 to 327 s each on 4 vCPUs (AMD EPYC)."]}